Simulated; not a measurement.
{"formula": "Y6GaAl5", "space_group": "Cmmm", "property": "optical response and colour of a metal", "method": {"name": "r²SCAN", "program": "dft", "known_error": "In our tests on 21 metals, its reflectance near 633 nm missed the measured one by 4 percentage points in the median, but by 19 to 28 in copper, TiN and AuAl₂, and in an earlier test by 38 in VN."}, "notes": ["The spectrum is that of independent particles, without local fields or spin–orbit coupling. The free electrons' damping isn't calculated, but taken as 0.1 eV. The transitions between bands are smeared by 0.1 eV, and their lifetimes, which would smooth peaks and dips, are left out.", "A reflectance is a flat surface's at normal incidence, and the colour is that of its mirror reflection in daylight. They and ε are means over polarisations. The film is free-standing and has that mean ε, and the sunlight is AM1.5G. The sphere is far smaller than the wavelength, and a value for a range is a mean over photon energy.", "The lowest plasmon is taken as the first energy at which ε₁ rises through zero with an ε₂ under 2, or under 5 if that zero is sharp. The strongest peak of energy loss can lie far higher. Over 8 eV ε₁ often grazes zero, so the plasmon can be many eV wide, and another zero could have counted. Its energy hasn't been tested against measurement."], "structure": {"cell": {"a": 5.079, "b": 15.245, "c": 7.203}, "sites": [["Y", "4k", 0, 0, 0.2463], ["Y", "8n", 0, 0.3352, 0.2498], ["Ga", "2b", 0.5, 0, 0], ["Al", "2c", 0.5, 0, 0.5], ["Al", "4i", 0, 0.1698, 0], ["Al", "4j", 0, 0.1673, 0.5]], "relaxed_in": "r²SCAN", "starting_structure": "a calculated one from the Alexandria database"}, "values": {"unscreened_plasma_energy_of_free_electrons_eV": 3.74, "polarisation_of_plasmon_and_onset": "none, as they are those of the mean ε", "lowest_plasmon_eV": 13.71, "interband_onset_eV": null, "reflectance_percent": {"450 nm": 60, "550 nm": 62, "633 nm": 62, "650 nm": 62}, "permittivity_at_633_nm": {"ε1": -2.0, "ε2": 32}, "interband_ε2": {"0.5 eV": 3.4, "0.75 eV": 8.9, "1 eV": 14, "1.25 eV": 30, "1.5 eV": 43, "2 eV": 31, "3 eV": 16, "5 eV": 4.4}, "plasmonic_quality_−ε1/ε2_at_633_nm": 0.06, "colour_CIELAB": {"L*": 83, "a*": -1, "b*": 2, "C*": 2}, "sunlight_absorbed_by_an_opaque_piece_percent": 41, "daylight_through_a_10_nm_film_percent": 16, "width_of_hyperbolic_range_eV": 0.0, "absorption_of_a_small_sphere_in_water_um2_per_um3": {"400 to 700 nm": 12, "700 to 1350 nm": 2.7}, "mean_interband_ε2_from_800_to_2500_nm": 20}, "ground_state": {"method": "r²SCAN", "program": "dft", "energy_above_hull_meV_per_atom": 59, "magnetic_order": "none"}, "notes_on_the_results": {"notes": ["The free electrons' plasma energy is 3.74 eV (3.8 along a, 3.7 along b and 3.7 along c). The mean ε₁ first rises through zero at 0.63 eV, but with an ε₂ of 12 that is too damped to count as a plasmon. The lowest zero that is sharp, or has little loss, is the plasmon at 13.71 eV.", "Up to 8 eV, the mean ε₂ of the transitions between bands has local peaks of 43 at 1.5 eV and 6.9 at 6.7 eV. It is already over 1 at 0.3 eV, the lowest energy that is looked at, so no onset is given. A clear window, in which it stays under 1 just above the plasmon, is looked for only where the plasmon lies under 5 eV.", "The absorption of a small sphere of it in water has no strong, clear peak between 0.5 and 5 eV, but rises to 121 μm² per μm³ by 5 eV. The sphere's plasmon needs ε₁ near −3.5 and a small ε₂."]}, "run_times": {"this_property": ["r²SCAN single point with independent-particle optics (12 atoms, 216 k-points, 108-point k-mesh for the optics, 158 bands, k·p interpolation between the k-points): 2.0 min on 4 vCPUs (AMD EPYC)."]}}